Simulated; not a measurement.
{"formula": "CsLuCdTe3", "space_group": "Cmcm", "property": "lattice thermal conductivity", "of": {"temperature_K": 300}, "method": {"name": "the phonons' Boltzmann equation with three-phonon, four-phonon and isotope scattering, and wave-like tunnelling between branches, on forces from r²SCAN+rVV10", "program": "The DFT code, phono3py 4.13 and FourPhonon 1.3, with our own scripts for the force constants", "known_error": "In our test of r²SCAN near 300 K on 44 crystals that are bonded in three dimensions, it lay typically 13% above single crystals' measured values and 50% above polycrystals', and one in ten was off by a factor of 2."}, "notes": ["The conductivity is a mean over directions, for the perfect lattice as it is at 0 K, whether or not that survives to this temperature.", "The force constants were fitted to the forces in 118 randomly displaced supercells, with Born charges found by perturbation theory with r²SCAN.", "The strongest bonds set the cubic forces' share, which says little of a loosely held atom.", "The carriers' medians are weighted by the heat that each mode carries, and that of the free path needn't be the product of the other two. These medians follow whichever modes still carry the heat, so more scattering can raise them.", "The carriers' speed along a direction is only its part that way, and the figures that name no direction are of the mean.", "Branches are counted from the lowest at each wavevector.", "The phonons' mesh has 750 wavevectors, and a listed mode's share of the heat is that of all its equivalent wavevectors together. The modes nearest Γ also stand for the longer waves that the mesh misses, so their shares, and those of the lowest frequencies, depend on the mesh.", "Tunnelling between branches is in the conductivity, and is left out of the shares of the heat and of the medians.", "An element's sites are numbered in the order in which the structure lists them.", "Wavevectors q are in the reciprocal axes of the conventional cell. After ≡ comes the shortest equivalent one.", "The values leave out spin–orbit coupling.", "The remaining notes are on the crystal's structure and ground state.", "The gap in r²SCAN+rVV10 is typically 20 to 30% too narrow, by our tests.", "With spin–orbit coupling a gap in r²SCAN+rVV10 is usually too narrow, so it needn't be nearer the real one than the gap without."], "structure": {"cell": {"a": 4.438, "b": 16.738, "c": 11.662}, "sites": [["Cs", "4c", 0, 0.2507, 0.25], ["Lu", "4a", 0, 0, 0], ["Cd", "4c", 0, 0.5422, 0.25], ["Te", "4c", 0, 0.9365, 0.25], ["Te", "8f", 0, 0.3771, 0.5419]], "relaxed_in": "r²SCAN+rVV10", "starting_structure": "a measured one from the Crystallography Open Database"}, "values": {"conductivity_W_per_m_K": 1.1, "conductivity_by_axis_W_per_m_K": {"a": 1.6, "b": 0.47, "c": 1.2}, "isotopically_pure_conductivity_W_per_m_K": 1.1, "conductivity_in_100_nm_grains_W_per_m_K": 0.88, "conductivity_by_axis_within_one_100_nm_grain_W_per_m_K": {"a": 1.3, "b": 0.38, "c": 0.97}, "frequency_below_which_heat_is_carried_in_100_nm_grains_cm-1": {"50%": 34, "90%": 87}, "percent_of_heat_by_the_lowest_three_branches_in_100_nm_grains": 49, "lattice_thermal_diffusivity_mm2_per_s": 0.98, "isochoric_heat_capacity_MJ_per_m3_K": 1.13, "heat_carriers": {"median_free_path_nm": 16, "median_speed_km_per_s": 1.3, "median_lifetime_ps": 12, "percent_of_heat_capacity_that_carries_half_the_heat": 2.3}, "heat_carriers_along_the_best_direction": {"median_speed_km_per_s": 1.1, "median_lifetime_ps": 12, "percent_of_heat_capacity_that_carries_half_the_heat": 1.7}, "heat_carriers_along_the_worst_direction": {"median_speed_km_per_s": 0.71, "median_lifetime_ps": 14, "percent_of_heat_capacity_that_carries_half_the_heat": 0.77}, "frequency_below_which_heat_is_carried_cm-1": {"50%": 31, "90%": 75}, "percent_of_heat_by_frequency_cm-1": {"0 to 20": 26, "20 to 40": 41, "40 to 60": 17, "60 to 80": 6, "80 to 100": 2, "100 to 120": 3, "over 120": 4}, "percent_of_heat_by_branch": {"1": 15, "2": 19, "3": 22, "4": 7, "5": 8, "6": 2, "7 to 36": 25}, "modes_that_carry_the_most_heat": [{"branch": 3, "at": "q = (1/15, 0, 0)", "equivalent_wavevectors": 2, "frequency_cm-1": 15, "speed_km_per_s": 2.9, "lifetime_ps": 100, "percent_of_heat": 3.9}, {"branch": 3, "at": "q = (1/15, 1/5, 1/5)", "equivalent_wavevectors": 8, "frequency_cm-1": 24, "speed_km_per_s": 2.7, "lifetime_ps": 16, "percent_of_heat": 1.7}, {"branch": 2, "at": "q = (0, 0, 1/5)", "equivalent_wavevectors": 2, "frequency_cm-1": 10, "speed_km_per_s": 1.7, "lifetime_ps": 100, "percent_of_heat": 1.6}, {"branch": 3, "at": "q = (1/15, 0, 1/5)", "equivalent_wavevectors": 4, "frequency_cm-1": 22, "speed_km_per_s": 2.8, "lifetime_ps": 23, "percent_of_heat": 1.5}, {"branch": 2, "at": "q = (1/15, 0, 0)", "equivalent_wavevectors": 2, "frequency_cm-1": 9, "speed_km_per_s": 1.7, "lifetime_ps": 98, "percent_of_heat": 1.3}, {"branch": 3, "at": "q = (0, 0, 1/5)", "equivalent_wavevectors": 2, "frequency_cm-1": 18, "speed_km_per_s": 3.0, "lifetime_ps": 25, "percent_of_heat": 1.3}, {"branch": 3, "at": "q = (0, 1/5, 1/5)", "equivalent_wavevectors": 4, "frequency_cm-1": 20, "speed_km_per_s": 2.9, "lifetime_ps": 17, "percent_of_heat": 1.2}, {"branch": 3, "at": "q = (1/15, 1/5, 0)", "equivalent_wavevectors": 4, "frequency_cm-1": 17, "speed_km_per_s": 2.7, "lifetime_ps": 23, "percent_of_heat": 1.2}], "heat_capacity_weighted_anharmonic_linewidth_percent_of_frequency": 2.0, "cubic_forces_at_classical_thermal_displacements_percent_of_harmonic": 22, "four_phonon_percent_of_heat_carrying_phonons_scattering": 13, "tunnelling_percent_of_conductivity": 6}, "ground_state": {"method": "r²SCAN+rVV10", "program": "dft", "energy_above_hull_meV_per_atom": 0, "magnetic_order": "none"}, "notes_on_the_results": {"notes": ["The conductivity would be 15% higher without four-phonon scattering, and 1% lower in the relaxation-time approximation.", "Our own correction for the longest sound waves, which phono3py's mesh samples poorly, gives 9% of the conductivity.", "The grains' walls are taken to scatter every phonon. The conductivity in grains includes 0.07 W/(m K) of tunnelling, which was calculated again with the walls' scattering added to the modes' widths. The values by axis within one grain include tunnelling.", "Tunnelling isn't calculated again for the mean values without four-phonon scattering and with one isotope of each element, but is held at 0.07 W/(m K).", "By the fitted force constants, the lowest optical mode at Γ is 32 cm⁻¹, with 40% of its kinetic energy on Te (32% on Te2), 33% on Lu and 26% on Cs; and the lowest mode of the waves that double the cell, at the zone-boundary point q = (1, 0, 0) ≡ (0, 1, 0), is 18 cm⁻¹, moving the atoms mostly along c, with 51% of its kinetic energy on Te (28% on Te2 and 23% on Te1), 33% on Lu and 15% on Cd. Under 40 cm⁻¹ the fit can be off by tens of cm⁻¹, and can hide a weak instability. A mode can be low because its atoms are heavy, so these shares needn't show which atom is held most loosely.", "A separate calculation of its harmonic spectrum, by frozen waves, found no imaginary mode at its own wavevectors."]}, "run_times": {"this_property": ["Drawing of randomly displaced supercells: 1 s on 4 vCPUs (Intel Xeon).", "r²SCAN+rVV10 single point, 97 runs: from 32 s (48 atoms, 4 k-points) to 10 min (60 atoms, 8 k-points) on 4 vCPUs, summing to 2.4 h.", "r²SCAN+rVV10 single point, 20 runs: from 11 s (48 atoms, 4 k-points) to 33 s (48 atoms, 2×2×2 k-mesh) on 16 vCPUs, summing to 6.3 min.", "r²SCAN+rVV10 single point, 5 runs: from 4 s (48 atoms, 2×2×2 k-mesh) to 4 s (60 atoms, 8 k-points) on one H100 GPU, summing to 19 s.", "r²SCAN DFPT permittivity and Born charges with their ground state (12 atoms, 48 k-points, 216-point k-mesh for the density and further k-points of its own for the field's response): 5.1 min on 16 vCPUs (Intel Xeon).", "phono3py and FourPhonon, phonon Boltzmann transport with three-phonon scattering and randomly sampled four-phonon processes, after a fit of force constants to given forces (12 atoms, 750 three-phonon q-points): 5.1 min on 16 vCPUs (AMD EPYC).", "Together these used 14 vCPU-hours and 19 s of an H100."]}}